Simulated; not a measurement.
{"formula": "Cu2CrTe4", "space_group": "I-42m", "property": "band gap", "method": {"name": "HSE06, without phonons or spin–orbit coupling", "program": "dft", "known_error": "In our tests HSE06 left no gap in two magnets that are measured to have one of about 1 eV or more."}, "notes": ["The calculation keeps the crystal's symmetry, so it could miss a gap that needs orbitals or charges to order, or atoms to pair.", "The remaining notes are on the crystal's structure and ground state.", "r²SCAN+rVV10 can give a metal moments that are too large, or that the real one lacks, and can choose the wrong order."], "caution": "The crystal's structure or ground state is in some doubt; see the notes after the results.", "values": {"band_gap_eV": 0.0}, "structure": {"cell": {"a": 5.635, "c": 11.615}, "sites": [["Cu", "4c", 0, 0.5, 0], ["Cr", "2a", 0, 0, 0], ["Te", "8i", 0.2507, 0.2507, 0.1353]], "relaxed_in": "r²SCAN+rVV10", "starting_structure": "a guess, made by putting other elements into a structure that a learned potential had relaxed, and scaling its cell"}, "ground_state": {"method": "r²SCAN+rVV10", "program": "dft", "energy_above_hull_meV_per_atom": 193, "band_gap_eV": 0.0, "band_gap_with_spin_orbit_eV": 0.0, "magnetic_order": "antiferromagnetic"}, "notes_on_the_results": {"notes": ["The remaining notes are on the crystal's structure and ground state.", "In its magnetic order, a distortion strains the crystal by up to 1.6% and shifts atoms by up to 0.02 Å, which is averaged out in the structure that is given."]}, "run_times": {"this_property": ["HSE06 single point with band energies, 2 runs (14 atoms, 60 k-points, bands at 8 k-points, spin-polarised): 13 to 62 min each on 32 vCPUs (AMD EPYC).", "PBEsol+U single point, 2 runs (14 atoms, 12 k-points, spin-polarised): 19 to 20 s each on 4 vCPUs (AMD EPYC).", "PBEsol+U search for the lowest filling of the orbitals (14 atoms, 12 k-points, spin-polarised, light settings): 12 s on 4 vCPUs (AMD EPYC).", "Together these used 40 vCPU-hours."]}}